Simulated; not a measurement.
{"material": "amorphous In₅₇Ga₄₃ oxide", "nominal_atomic_percent": {"Ga": 17.2, "In": 22.8, "O": 60.0}, "how_its_cells_were_made": "The learned potential PET-MAD-S 1.6 cooled 6 melts of about 100 atoms (starting temperature 3200 to 3400 K) at 70 to 75 K/ps, with its pressure corrected to DFT's, to 45% of their starting temperature, and then to 300 K in a few ps. VASP, in r²SCAN+rVV10 without spin, then relaxed each glass's atoms and volume at 0 K. Springs kept the hot anions from pairing. So fast a quench leaves more disorder than a real glass has, and the composition may really crystallise or unmix.", "cell": "Number 2 of 6. One cell's values scatter about the glass's.", "atoms_in_the_cell": {"Ga": 17, "In": 23, "O": 60}, "structure": {"method": "A learned potential's quench, last relaxed in r²SCAN+rVV10 by our DFT code.", "cubic_cell_side_angstrom": 10.905, "positions_angstrom": {"Ga": [[2.12, 7.28, 6.68], [1.49, 1.09, 6.13], [3.44, 3.32, 4.45], [3.79, 9.8, 6.54], [2.74, 4.31, 8.21], [6.22, 3.04, 10.77], [9.89, 7.92, 8.27], [7.99, 3.52, 2.63], [10.3, 5.76, 1.99], [9.24, 4.49, 10.51], [10.78, 4.96, 7.3], [9.7, 0.02, 6.72], [7.18, 8.14, 6.24], [6.53, 0.39, 5.43], [5.41, 2.84, 7.16], [1.19, 0.8, 0.91], [4.12, 5.83, 10.62]], "In": [[4.9, 4.9, 2.42], [10.15, 9.0, 1.75], [8.73, 0.9, 0.03], [9.02, 0.38, 3.78], [8.24, 2.86, 8.3], [5.5, 1.27, 2.23], [0.33, 2.11, 9.09], [4.53, 8.31, 8.84], [1.37, 9.57, 3.96], [4.91, 8.72, 3.83], [1.15, 9.93, 9.1], [2.15, 6.55, 3.11], [7.38, 6.82, 2.93], [3.53, 1.26, 9.59], [7.14, 5.76, 8.43], [3.76, 9.26, 0.96], [4.73, 5.82, 5.8], [1.73, 3.85, 1.04], [10.16, 7.12, 5.09], [0.14, 3.29, 4.13], [1.28, 6.78, 10.55], [6.4, 10.79, 8.73], [7.45, 8.47, 10.59]], "O": [[7.2, 2.38, 1.38], [6.8, 3.96, 7.4], [4.2, 2.85, 2.87], [8.18, 10.19, 9.71], [10.56, 9.59, 7.61], [5.29, 6.44, 9.27], [5.54, 9.29, 10.41], [8.22, 10.51, 5.71], [6.49, 6.43, 6.53], [0.45, 6.74, 7.6], [0.53, 7.27, 1.7], [10.19, 9.18, 3.92], [4.96, 10.21, 2.3], [8.93, 7.68, 6.61], [3.04, 5.69, 7.03], [9.31, 6.36, 3.44], [9.61, 2.69, 10.27], [1.92, 2.31, 10.53], [4.69, 3.62, 5.72], [5.12, 4.45, 0.41], [4.3, 10.67, 8.22], [6.79, 4.74, 3.31], [1.07, 3.67, 7.86], [10.75, 0.76, 5.3], [3.53, 5.25, 4.12], [1.68, 0.87, 7.97], [5.01, 10.35, 5.26], [8.97, 10.75, 1.78], [8.41, 7.22, 9.23], [9.22, 2.55, 3.61], [0.08, 5.12, 0.13], [6.39, 1.3, 7.02], [4.9, 1.66, 0.19], [5.36, 7.05, 2.4], [2.56, 5.18, 9.81], [0.8, 4.85, 2.88], [1.02, 2.21, 2.14], [1.0, 10.23, 2.01], [10.88, 0.37, 10.42], [4.03, 2.98, 8.4], [8.42, 7.83, 1.34], [2.98, 5.52, 1.41], [9.38, 4.72, 8.45], [2.36, 10.49, 5.53], [6.92, 1.07, 3.8], [1.32, 7.49, 4.97], [2.62, 8.69, 7.86], [2.96, 8.48, 2.92], [3.92, 7.93, 5.75], [10.56, 4.91, 5.51], [2.56, 10.57, 10.69], [3.25, 7.64, 10.62], [9.67, 1.54, 7.73], [6.9, 8.27, 4.42], [8.89, 4.68, 1.46], [7.43, 4.36, 10.03], [7.05, 1.72, 9.61], [0.06, 8.29, 9.89], [6.25, 8.98, 7.6], [1.9, 2.62, 5.13]]}}, "density": {"method": "The volume that VASP's r²SCAN+rVV10 gave after the learned potential's quench.", "known_error": "It was 4% from the measured density (root mean square) in 45 oxide glasses and dense films.", "g_per_cm3": 6.13}, "thermal_conductivity": {"method": "Calculated by the harmonic theory of Allen and Feldman, in r²SCAN+rVV10 without spin, by our plane-wave PAW DFT code. That relaxed the cell's atoms again at its volume, to 0.003 eV/Å, and found its force constants by perturbation theory, at 500 eV and Γ. They were interpolated to 4×4×4 wavevectors, with the long-ranged forces of the Born charges. A mode's diffusivity sums its couplings to the others by the heat flux, and we gave that sum's delta function a Gaussian's standard deviation of 1 meV, which is four spacings of the lower half of the modes. The modes have Bose–Einstein statistics, and the structure is frozen at every temperature. Anharmonicity, the long free paths of sound waves, any electrons' heat and a film's interfaces are left out.", "known_error": "It usually reads low, and it failed its check on films. For about 55 bulk oxide glasses at room temperature, it gave a median 0.8 of the measured value, and 0.65 to 1.1 for eight in ten. About a quarter of those were measured as diffusivities, which we multiplied by our own heat capacities. For 19 oxide and nitride films the median was 0.8 too, but that range was 0.5 to 1.6, and it predicted the changes between one laboratory's films no better than assuming none. In–Zn and In–Ga–Zn oxides read 0.45 to 0.75, and no oxide of Hf or Zr could be checked. Other temperatures are nearly unchecked, and the cold values can be much lower still, as Si₃N₄'s was at 100 K.", "at_300_k_w_per_m_k": 0.766, "along_x_y_and_z_at_300_k_w_per_m_k": [0.77, 0.773, 0.755], "by_temperature_w_per_m_k": {"100 K": 0.446, "150 K": 0.578, "200 K": 0.666, "250 K": 0.725, "300 K": 0.766, "400 K": 0.816, "500 K": 0.843, "600 K": 0.859}}, "dielectric_response": {"method": "Perturbation theory in r²SCAN+rVV10 by our DFT code, on a shifted 2×2×2 mesh, with the ions' part from the harmonic modes at Γ. One soft mode can dominate that part in a cell.", "known_error": "These weren't themselves checked against measurements. In 356 oxide cells both constants were a median 2% above those of a method in VASP, whose static constant erred by about 25% against measured oxides. That one was 1.6 to 1.8 times too high for five of nine films with much La or Zr, and only 0.4 to 0.6 of the four highest measured constants, those of Nb₂O₅, SrTa₂O₆, LaLuO₃ and a bismuth borate.", "electronic_dielectric_constant": 4.05, "static_dielectric_constant": 15.4, "mean_born_charges_e": {"Ga": 2.96, "In": 3.23, "O": -2.08}}, "run_times": ["r²SCAN+rVV10 relaxation, perturbation theory with a field and Allen–Feldman sums in our DFT code (100 atoms): 609 s on 16 vCPUs (AMD EPYC)."]}